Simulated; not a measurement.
{"formula": "Ru2Rh5Pt2", "space_group": "P-1", "property": "orbital make-up of the electronic states", "method": {"name": "r²SCAN, with Löwdin's projections of the states", "program": "our DFT code", "known_error": "In our tests on 61 crystals, our DFT code and VASP agreed within 0.05 eV on a centre and 1 point on a share nine times in ten, but another choice of orbitals often changes a share by 10 to 60% of itself, and typically moves a centre by 0.1 eV, or by 0.3 for an early metal's d and 0.7 for a metal's p."}, "notes": ["Our DFT code projects the states on free atoms' orbitals, made orthogonal by Löwdin's method, and our own script averages over energy, so counts and shares are approximate.", "A shell's centre is the mean energy of the middle 80% of its filled states, over all its element's atoms, and its marks are the means around their 10% and 90% points. Its count includes its share of the bonds, so a formally empty shell has one too.", "Energies are from the Fermi level, and states are counted down to −12 eV. A shell may have gaps between its marks, so its centre is a mean and needn't be a level. Weight in a distant band can pull a mark far out, and the centre too.", "Densities of states are of both spins, and are converged to about 5%, except beside narrow peaks and in dips. Those at the Fermi level are averaged over about 0.1 eV, so beside a steep edge they take in its tail.", "The rest of the states lies in shells that aren't named, such as most elements' outer s, or in no orbital, as between the atoms. Most metals' empty p shells aren't projected on, so their neighbours' counts and shares take in part of that weight.", "These states are calculated without spin–orbit coupling, which would split Pt 5d."], "values": {"filled_shells": {"Ru 4d": {"electrons_per_atom": 7.1, "centre_eV": -3.1, "lower_mark_eV": -5.9, "upper_mark_eV": -0.7}, "Rh 4d": {"electrons_per_atom": 8.1, "centre_eV": -3.13, "lower_mark_eV": -5.8, "upper_mark_eV": -0.7}, "Pt 5d": {"electrons_per_atom": 8.8, "centre_eV": -4.09, "lower_mark_eV": -6.1, "upper_mark_eV": -1.2}}, "states_at_the_fermi_level_per_eV_per_atom": 1.12, "mean_states_per_eV_per_atom_in_ranges_from_the_fermi_level": {"−1.5 to 0 eV": 1.15, "−0.3 to 0 eV": 1.03, "0 to 0.3 eV": 1.24, "0 to 1.5 eV": 1.07}, "shares_at_the_fermi_level_percent": {"Rh 4d": 58, "Ru 4d": 23, "Pt 5d": 14, "the rest": 5}, "states_at_the_fermi_level_per_eV_per_atom_of_its_element": {"Ru 4d": 1.14, "Rh 4d": 1.17, "Pt 5d": 0.73}}, "structure": {"cell": {"a": 4.678, "b": 4.689, "c": 6.059, "alpha": 74.9, "beta": 82.55, "gamma": 80.36}, "sites": [["Ru", "2i", 0.4462, 0.2248, 0.1096], ["Rh", "1a", 0, 0, 0], ["Rh", "2i", 0.1126, 0.56, 0.7855], ["Rh", "2i", 0.2266, 0.1054, 0.5563], ["Pt", "2i", 0.3298, 0.6678, 0.3305]], "relaxed_in": "r²SCAN", "starting_structure": "a calculated one from the Alexandria database"}, "ground_state": {"method": "r²SCAN", "program": "our DFT code", "energy_above_hull_meV_per_atom": 24, "magnetic_order": "none"}, "notes_on_the_results": {"notes": ["Within 1.5 eV of the Fermi level the density of states, per eV and atom and averaged over about 0.1 eV, is highest (1.58) at +0.60 eV. Within 1.5 eV of the Fermi level it is lowest (0.27) at the upper end of that range."]}, "run_times": {"this_property": ["Our DFT code, r²SCAN single point with density of states (9 atoms, 384 k-points, 2,310-point k-mesh for the density of states): 67 s on 16 vCPUs (AMD EPYC)."]}}